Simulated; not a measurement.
{"formula": "La15GdO24", "space_group": "C2", "property": "band gap and magnetic moments under pressure", "method": {"name": "r²SCAN, from cells of slightly less and more volume with the shape and atoms relaxed, at 0 K", "program": "dft", "known_error": "In our tests of r²SCAN on nine mostly stiff crystals without moments, the gap's dE/d ln V was on average 1.0 eV from the measured one and its dE/dP 7 meV per GPa, though a soft crystal's error per GPa can be many times that, and those tests say nothing of a magnet's slopes."}, "notes": ["The remaining notes are on the crystal's structure and ground state.", "The gap in r²SCAN is typically 20 to 30% too narrow, by our tests.", "r²SCAN can choose the wrong magnetic order, or give one to a crystal that really has none."], "caution": "Some of these results are doubtful; see the notes after them.", "values": {"gap_slope_with_pressure_meV_per_GPa": 4.2, "gap_slope_with_log_volume_eV": -0.51, "least_direct_gap_slope_with_log_volume_eV": null, "log_moment_slope_with_log_volume": 0.02, "hydrostatic_bulk_modulus_GPa": 120}, "structure": {"cell": {"a": 16.01, "b": 11.339, "c": 11.338, "beta": 134.86}, "sites": [["La", "2a", 0, 0.0005, 0], ["La", "2a", 0, 0.5, 0], ["La", "2b", 0, 0.5573, 0.5], ["La", "4c", 0.0006, 0.2776, 0.7494], ["La", "4c", 0.0019, 0.7813, 0.7497], ["La", "4c", 0.2198, 0.0301, 0.4716], ["La", "4c", 0.2222, 0.5286, 0.973], ["La", "4c", 0.2493, 0.2775, 0.7768], ["La", "4c", 0.2484, 0.7808, 0.7193], ["Gd", "2b", 0, 0.0606, 0.5], ["O", "4c", 0.0974, 0.9126, 0.4916], ["O", "4c", 0.1025, 0.1506, 0.2134], ["O", "4c", 0.1024, 0.4068, 0.7128], ["O", "4c", 0.1022, 0.6507, 0.9911], ["O", "4c", 0.1256, 0.1346, 0.769], ["O", "4c", 0.129, 0.4184, 0.2776], ["O", "4c", 0.1282, 0.6415, 0.4794], ["O", "4c", 0.1289, 0.9182, 0.9823], ["O", "4c", 0.1348, 0.1758, 0.5162], ["O", "4c", 0.1394, 0.3799, 0.0175], ["O", "4c", 0.1405, 0.6762, 0.7617], ["O", "4c", 0.14, 0.8804, 0.2638]], "relaxed_in": "r²SCAN", "starting_structure": "a guess, made by putting other elements into another crystal's structure, and relaxing or resizing it with learned potentials"}, "ground_state": {"method": "r²SCAN", "program": "dft", "energy_above_hull_meV_per_atom": 5, "band_gap_eV": 3.91, "magnetic_order": "ferromagnetic", "kind_of_order_is_decided_in_this_method": false}, "notes_on_the_results": {"notes": ["With 2% less and more volume (steps of 0.02 in ln V), and the shape and atoms relaxed, in the same magnetic order, the pressure changes by +2.51 and −2.29 GPa, which is a bulk modulus of 120 GPa. Each 1% of volume changes a by 0.34%, b by 0.33% and c by 0.34%, and the angles too.", "The r²SCAN gap changes by +9 meV when squeezed and by −12 meV when stretched, so dE/d ln V is −0.51 eV and dE/dP is 4.2 meV per GPa.", "The least direct gap changes by +17 meV when squeezed and by −31 meV when stretched. Those make no single slope. The squeezed side alone gives a dE/d ln V of −0.86 eV and the stretched side −1.53, and neither counts as a result.", "The integral of the spin density's size, which is 0.18 μB per atom, changes by −0.03% when squeezed and by +0.03% when stretched, so d ln m/d ln V is 0.02. The net moment doesn't change.", "A slope of under 1 eV in the volume is within the method's error, so even its sign is unsure.", "The remaining notes are on the crystal's structure and ground state.", "The magnetic order is undecided, since the lowest states are too close to rank with confidence. The spins lie 9.8 Å or more apart and hardly couple, so they would be paramagnetic at all but the lowest temperatures."]}, "run_times": {"this_property": ["r²SCAN relaxation in a fixed cell, 7 runs (40 atoms, 4×4×4 k-mesh, spin-polarised): from 2.2 min (1 step) to 5.7 min (5 steps) on 16 vCPUs (AMD EPYC), summing to 31 min.", "r²SCAN single point with band energies, 3 runs (40 atoms, 4×4×4 k-mesh, bands at 54 k-points, spin-polarised): 3.2 to 3.6 min each on 16 vCPUs (AMD EPYC), summing to 10 min.", "Together these used 11 vCPU-hours."]}}